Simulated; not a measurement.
{"formula": "BaRh5P3", "space_group": "Cmcm", "property": "relaxed structure and formation energy", "method": {"name": "r²SCAN", "program": "dft", "known_error": "On compounds other than oxides and halides in our tests, it missed measured formation enthalpies by 0.06 eV per atom and volumes by 1.6% on average. Its competing phases and elements may have used any of our builds. Put on one zero, their energies agreed within 0.13 meV per atom in nine of ten, but about one magnetic run in fifty ended in another state."}, "notes": ["A learned potential took the relaxation's first steps, and DFT finished it. No distortion of lower symmetry was looked for, except any that an order of spins or orbitals brings, so the crystal may be unstable against one.", "The hull is built from a list of measured and predicted phases of these elements, in the same method. Most of those were relaxed by a learned potential and then loosely by DFT, which in a few left the potential's cell as it was.", "In our tests the cohesive energies of 22 transition metals missed by 0.4 eV per atom on average, and a compound carries its elements' errors in proportion.", "The states at the Fermi level are averaged over about 0.1 eV.", "A label such as Rh1 counts that element's sites, in the structure's order.", "The formation energy is relative to bcc Ba, fcc Rh and black P (measured enthalpies usually start from red P or else from white P, which lies higher).", "Our list of phases has no other structure of this formula, so none was compared."], "values": {"formation_energy_eV_per_atom": -0.865, "energy_above_hull_meV_per_atom": 75, "cohesive_energy_eV_per_atom": 5.24, "band_gap_eV": 0.0, "states_at_fermi_level_per_eV_per_atom": 0.35, "unenhanced_sommerfeld_coefficient_mJ_per_K2_per_mol_of_atoms": 0.82, "density_g_per_cm3": 8.39, "volume_Å3_per_atom": 16.38, "magnetic_order": "none", "dimensions_of_bonding": 3, "is_polar": false, "nearest_neighbours_Å": {"Rh–P": 2.24, "Ba–P": 3.28}, "neighbours": {"Ba": "7 P (1 at 3.28, 4 at 3.33 and 2 at 3.45 Å) and 4 Rh at 3.39 Å", "Rh1": "4 P at 2.44 Å and 6 Rh (2 at 2.66 and 4 at 2.71 Å)", "Rh2": "4 P (1 at 2.24, 1 at 2.53 and 2 at 2.60 Å) and 5 Rh (1 at 2.66, 2 at 2.78 and 2 at 2.81 Å) [RhP₄ tetrahedron, uneven bonds, angles 97 to 129°]", "Rh3": "4 P (1 at 2.29, 2 at 2.44 and 1 at 2.50 Å) and 5 Rh (3 at 2.71 and 2 at 2.78 Å)", "P1": "6 Rh (4 at 2.44 and 2 at 2.53 Å) and 3 Ba (1 at 3.28 and 2 at 3.45 Å)", "P2": "7 Rh at 2.24 to 2.60 Å and 2 Ba at 3.33 Å"}, "shortest_distances_of_other_pairs_Å": {"Ba–Ba": 3.89}, "lowest_mixture_of_other_formulas": [{"formula": "Rh2P", "space_group": "Fm-3m", "share_of_atoms": 0.667, "formation_energy_eV_per_atom": -0.844, "structure_is_from": "the Materials Project"}, {"formula": "BaRhP", "space_group": "P2_13", "share_of_atoms": 0.333, "formation_energy_eV_per_atom": -1.132, "structure_is_by_analogy": true}], "energy_above_that_mixture_meV_per_atom": 75}, "structure": {"cell": {"a": 3.888, "b": 12.244, "c": 12.383}, "sites": [["Ba", "4c", 0, 0.1593, 0.25], ["Rh", "4a", 0, 0, 0], ["Rh", "8f", 0, 0.2056, 0.5694], ["Rh", "8f", 0, 0.4396, 0.1405], ["P", "4c", 0, 0.8917, 0.25], ["P", "8f", 0, 0.3858, 0.5365]], "relaxed_in": "r²SCAN", "before_relaxation": {"source": "a guess, made by putting other elements into a known structure and scaling its cell", "space_group": "Cmcm", "cell": {"a": 3.9, "b": 12.393, "c": 12.334}, "sites": [["Ba", "4c", 0, 0.1631, 0.25], ["Rh", "4a", 0, 0, 0], ["Rh", "8f", 0, 0.2007, 0.5685], ["Rh", "8f", 0, 0.4409, 0.1402], ["P", "4c", 0, 0.8946, 0.25], ["P", "8f", 0, 0.3839, 0.5407]]}}, "notes_on_the_results": {"notes": ["Through its 7 P, Ba shares faces with 2 Ba, edges with 14 Rh, and corners with 4 Ba and 18 Rh. Through its 4 P, Rh1 shares edges with 2 Ba and 8 Rh, and corners with 4 Ba and 8 Rh (Rh–P–Rh 127 to 139°). Through its 4 P, Rh2 shares edges with 3 Ba and 5 Rh, and corners with 3 Ba and 13 Rh (Rh–P–Rh 97 to 139°). Through its 4 P, Rh3 shares edges with 3 Ba and 6 Rh, and corners with 4 Ba and 10 Rh (Rh–P–Rh 106 to 152°).", "No lower state came from starting with parallel spins."]}, "run_times": {"relaxation_and_ground_state": ["The learned potential PET-MAD, first guess at the structure, which DFT may not use (18 atoms): 13 s on 4 vCPUs (AMD EPYC).", "r²SCAN single point, 2 runs (18 atoms): 19 s (108 k-points, light settings) and 29 s (40 k-points, spin-polarised) on 4 vCPUs (Intel Xeon).", "r²SCAN single point, 3 runs (18 atoms): from 12 s to 14 s (both of those: 108 k-points, spin-polarised, light settings) on 16 vCPUs (Intel Xeon), summing to 39 s.", "r²SCAN relaxation (18 atoms, 180 k-points, 7 steps): 35 s on 16 vCPUs (Intel Xeon).", "r²SCAN single point with band energies (18 atoms, 180 k-points, bands at 147 k-points): 33 s on 16 vCPUs (Intel Xeon).", "Together these used 33 vCPU-minutes."]}}